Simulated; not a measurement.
{"formula": "HfCu4Zn8", "space_group": "I4/mmm", "property": "relaxed structure and formation energy", "method": {"name": "r²SCAN", "program": "dft", "known_error": "On alloys and other crystals with few anions or none in our tests, it missed measured formation enthalpies by 0.05 eV per atom and volumes by 1.5% on average. Its competing phases and elements may have used any of our builds. Put on one zero, their energies agreed within 0.13 meV per atom in nine of ten, but about one magnetic run in fifty ended in another state."}, "notes": ["A learned potential took the relaxation's first steps, and DFT finished it. No distortion of lower symmetry was looked for, except any that an order of spins or orbitals brings, so the crystal may be unstable against one.", "The values with spin–orbit coupling rest on a further run, with no atom moved. All the others leave it out.", "The hull is built from a list of measured and predicted phases of these elements, in the same method. Most of those were relaxed by a learned potential and then loosely by DFT, which in a few left the potential's cell as it was.", "In our tests the cohesive energies of 22 transition metals missed by 0.4 eV per atom on average, and a compound carries its elements' errors in proportion.", "The states at the Fermi level are averaged over about 0.1 eV.", "A label such as Zn1 counts that element's sites, in the structure's order.", "The formation energy is relative to hcp Hf, fcc Cu and hcp Zn.", "Our list of phases has no other structure of this formula, so none was compared."], "values": {"formation_energy_eV_per_atom": -0.158, "energy_above_hull_meV_per_atom": 7, "cohesive_energy_eV_per_atom": 2.75, "band_gap_eV": 0.0, "states_at_fermi_level_per_eV_per_atom": 0.33, "unenhanced_sommerfeld_coefficient_mJ_per_K2_per_mol_of_atoms": 0.77, "density_g_per_cm3": 8.96, "volume_Å3_per_atom": 13.62, "magnetic_order": "none", "formation_energy_with_spin_orbit_eV_per_atom": -0.157, "band_gap_with_spin_orbit_eV": 0.0, "states_at_fermi_level_with_spin_orbit_per_eV_per_atom": 0.33, "dimensions_of_bonding": 3, "is_polar": false, "nearest_neighbours_Å": {"Cu–Cu": 2.43, "Cu–Zn": 2.47, "Hf–Zn": 2.94}, "neighbours": {"Hf": "12 Zn (4 at 2.94 and 8 at 3.04 Å) and 8 Cu at 3.25 Å", "Cu": "2 Cu at 2.43 Å, 8 Zn (4 at 2.47 and 4 at 2.59 Å) and 2 Hf at 3.25 Å [icosahedron]", "Zn1": "4 Cu at 2.59 Å, 9 Zn at 2.64 to 3.07 Å and 1 Hf at 2.94 Å", "Zn2": "4 Cu at 2.47 Å, 6 Zn (2 at 2.58, 2 at 2.68 and 2 at 2.78 Å) and 2 Hf at 3.04 Å [distorted icosahedron]"}, "lowest_mixture_of_other_formulas": [{"formula": "Cu5Zn8", "space_group": "I-43m", "share_of_atoms": 0.628, "formation_energy_eV_per_atom": -0.126, "structure_is_from": "the Materials Project"}, {"formula": "Hf6Cu7Zn16", "space_group": "Fm-3m", "share_of_atoms": 0.274, "formation_energy_eV_per_atom": -0.238, "structure_is_from": "the Materials Project"}, {"formula": "Hf6Zn23", "space_group": "Fm-3m", "share_of_atoms": 0.098, "formation_energy_eV_per_atom": -0.219, "structure_is_from": "Alexandria"}], "energy_above_that_mixture_meV_per_atom": 7}, "structure": {"cell": {"a": 8.53, "c": 4.867}, "sites": [["Hf", "2a", 0, 0, 0], ["Cu", "8f", 0.25, 0.25, 0.25], ["Zn", "8i", 0.3452, 0, 0], ["Zn", "8j", 0.2864, 0.5, 0]], "relaxed_in": "r²SCAN", "before_relaxation": {"source": "a calculated one from the Alexandria database", "space_group": "I4/mmm", "cell": {"a": 8.681, "c": 4.907}, "sites": [["Hf", "2a", 0, 0, 0], ["Cu", "8f", 0.25, 0.25, 0.25], ["Zn", "8i", 0.3438, 0, 0], ["Zn", "8j", 0.2872, 0.5, 0]]}}, "notes_on_the_results": {"notes": ["The relaxed crystal is itself among the listed phases, one from Alexandria.", "No lower state came from starting with parallel or opposed spins."]}, "run_times": {"relaxation_and_ground_state": ["The learned potential PET-MAD, first guess at the structure, which DFT may not use (13 atoms): 9 s on 4 vCPUs (Intel Xeon).", "r²SCAN single point, 7 runs (13 atoms): from 10 s (160 k-points, light settings) to 24 s (500 k-points) on 4 vCPUs, summing to 1.8 min.", "r²SCAN single point, 3 runs (26 atoms, spin-polarised, light settings): from 15 s (80 k-points) to 27 s (96 k-points) on 16 vCPUs (AMD EPYC), summing to 61 s.", "r²SCAN relaxation, 2 runs (13 atoms): 11 s (256 k-points, 5 steps) and 18 s (500 k-points, 4 steps) on 16 vCPUs (AMD EPYC).", "r²SCAN single point with band energies (13 atoms, 256 k-points, bands at 140 k-points): 16 s on 16 vCPUs (AMD EPYC).", "r²SCAN single point with density of states (13 atoms, 6×6×6 k-mesh, 12×12×12 k-mesh for the density of states): 15 s on 16 vCPUs (AMD EPYC).", "r²SCAN+SOC single point with density of states (13 atoms, 6×6×6 k-mesh, 12×12×12 k-mesh for the density of states): 44 s on 16 vCPUs (AMD EPYC).", "Together these used 52 vCPU-minutes."]}}